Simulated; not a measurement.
{"formula": "Y3Mg3PdCuZn", "space_group": "P-6", "property": "phonon-limited electrical resistivity", "method": {"name": "Harmonic phonons and their coupling to the electrons by linear response in r²SCAN, without spin–orbit coupling, and then the Boltzmann equation, whose result our own script scales to the converged plasma energy", "program": "dft", "known_error": "In our tests it gave 0.35 to 1.6 times the measured resistivities of 37 compounds, and typically 0.85 times."}, "notes": ["The mesh of phonons stands for a supercell 12 Å wide. The electrons' smearing of 0.4 eV, with which the phonons were calculated, can hide a weak charge-density wave. For the sums over the Fermi surface, the phonons and their coupling were interpolated onto a much denser mesh.", "The resistivity that is given without an axis is the inverse of the conductivity's mean over directions, the mean free path is a mean too, and the plasma energy a root mean square.", "Spin fluctuations are left out, and if they are strong here they would add to the resistivity.", "In our tests on 20 superconductors, λ in r²SCAN was typically 1.5 times the value inferred from experiment."], "caution": "Some of these results are doubtful; see the notes after them.", "structure": {"cell": {"a": 7.545, "c": 3.997}, "sites": [["Y", "3j", 0.3233, 0.0741, 0], ["Mg", "3k", 0.0914, 0.6632, 0.5], ["Pd", "1b", 0, 0, 0.5], ["Cu", "1c", "1/3", "2/3", 0], ["Zn", "1f", "2/3", "1/3", 0.5]], "relaxed_in": "r²SCAN", "starting_structure": "a calculated one from the Open Quantum Materials Database"}, "values": {"resistivity_300K_microohm_cm": 40, "resistivity_by_axis_300K_microohm_cm": {"a": 53, "c": 26}, "resistivity_rise_300K_percent_per_K": 0.35, "resistivity_77K_microohm_cm": 7.3, "resistivity_of_8nm_wire_along_best_of_three_axes_300K_microohm_cm": 31, "current_weighted_mean_free_path_300K_nm": 4.6, "drude_lifetime_300K_fs": 9.0, "electronic_thermal_conductivity_by_wiedemann_franz_300K_W_per_m_K": 19, "plasma_energy_eV": 3.7, "plasma_energy_by_axis_eV": {"a": 3.1, "c": 4.7}, "root_mean_square_fermi_speed_1e6_m_per_s": 0.39, "states_of_both_spins_at_fermi_level_per_eV_per_atom": 0.76, "electron_phonon_coupling_lambda": 0.44, "transport_electron_phonon_coupling": 0.48, "phonon_energy_below_which_half_of_the_transport_coupling_lies_meV": 13, "phonon_energy_below_which_half_of_the_resistivity_at_77K_lies_meV": 11}, "ground_state": {"method": "r²SCAN", "program": "dft", "energy_above_hull_meV_per_atom": 3, "magnetic_order": "none"}, "notes_on_the_results": {"notes": ["In μΩ cm, the resistivity is 1207 times the transport coupling, λ_tr, over the square of the plasma energy in eV, times 0.97 for how fully 300 K excites the phonons, and times 0.97 for the rest: the current favours the states that scatter least, and the bands change within kT of the Fermi level. The rise with temperature and the value at 77 K are by Ziman's formula, which at 77 K lay 10 to 80% above the full Boltzmann equation in our tests.", "The wire is a square one along c, the best of three directions at right angles, whose walls scatter every electron diffusely. Wires in other directions may differ: in our two tests on cubic metals, they gave up to 7% more in NiAl, and about twice as much in ReO₃.", "The mean free path isn't scaled to the converged plasma energy, and its convergence with the mesh for the Fermi surface wasn't checked. With an eighth of the points on the mesh for the Fermi surface, the resistivity comes out within 1%, and the wire's differs by under 1%. The full mesh's density of states is within 3% of the converged one. The phonons' own mesh wasn't refined. At q = (0, 0, 0.5) and q = (0.5, 0, 0.5) in the reciprocal axes of the cell that is given, where a distortion would double the primitive cell, the phonons are merely interpolated, so an instability there could be missed."]}, "run_times": {"this_property": ["r²SCAN single point, 2 runs (9 atoms): 12 s (54 k-points) and 44 s (637 k-points) on 4 vCPUs (Intel Xeon).", "r²SCAN relaxation (9 atoms, 250 k-points, 2 steps): 8 s on 16 vCPUs (Intel Xeon).", "r²SCAN DFPT electron–phonon coupling with its ground state, Boltzmann resistivity and Eliashberg equations (9 atoms, 324 k-points, 12-point q-mesh, 6,144-point fine k- and q-mesh): 13 min on 60 vCPUs (Intel Xeon).", "Together these used 13 vCPU-hours."]}}